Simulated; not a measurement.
{"formula": "Pt3Ge", "space_group": "I4/mcm", "property": "Seebeck coefficient against doping and temperature", "of": {"carriers": "electrons"}, "method": {"name": "Boltzmann equation at a constant relaxation time, on HSE06's bands with spin–orbit coupling, as our own script fitted them to its levels and r²SCAN's", "program": "The DFT code and BoltzTraP2 26.3.1", "known_error": "In our tests on five undoped semimetals at 300 K, it had the wrong sign in two, and missed the measured coefficients by 8 to 79 μV/K, while it gave another, Fe₂VAl, a false gap of about 1 eV. Our only test on a doped crystal whose bands overlap by over 0.1 eV in r²SCAN was Cu₃SbSe₄, which is really a semiconductor, and there it missed measured coefficients by up to 370 μV/K."}, "notes": ["BoltzTraP2 interpolated the bands from 718 k-points that symmetry leaves distinct, and misses further points near the edges by about 2 meV.", "Each mass is that of one parabolic band with as many electrons and the same conductivity or Seebeck coefficient. Those are of the electrons alone, and count the undoped crystal's own among them.", "The values without an axis are for grains of all orientations side by side.", "While one sign of carrier conducts, the coefficient depends on how the relaxation time changes with energy, and not on its length. The second set of values has scattering in proportion to the density of states, which in doped crystals missed measurements by more, nearly always falling short, and sometimes had the wrong sign. Among undoped semimetals it had the measured sign in CoSi, NbP, NbAs and TaAs, but on r²SCAN's bands not in Fe₂VAl.", "Doping only moves the Fermi level in the static crystal's bands, which is crude at 10²¹ per cm³. Phonon drag and polarons are left out, and whether the crystal can be so doped or so heated isn't calculated.", "The remaining notes are on the crystal's structure and ground state.", "A real form can lie above another if it is made at high pressure or temperature. DFT can also misrank two forms, as r²SCAN puts rutile above anatase, and hcp Co above bcc."], "caution": "Some of these results are doubtful; see the notes after them.", "values": {"net_doping_per_cm3": [1e+18, 1e+19, 1e+20, 1e+21], "seebeck_coefficient_microvolt_per_K": {"300 K": [50, 48, 27, -25], "600 K": [36, 35, 17, -47], "900 K": [23, 22, 11, -56]}, "seebeck_coefficient_with_scattering_by_density_of_states_microvolt_per_K": {"300 K": [-56, -56, -50, -3], "600 K": [-49, -48, -45, -5], "900 K": [-43, -43, -40, -11]}, "seebeck_coefficient_by_axis_microvolt_per_K": {"a": {"300 K": [57, 55, 31, -27], "600 K": [32, 30, 10, -52], "900 K": [14, 12, 1, -63]}, "c": {"300 K": [40, 38, 21, -18], "600 K": [44, 43, 30, -33], "900 K": [40, 39, 31, -38]}}, "conductivity_over_relaxation_time_1e18_per_ohm_m_s": {"300 K": [29, 29, 26, 68], "600 K": [38, 38, 37, 65], "900 K": [50, 50, 50, 66]}, "conductivity_over_relaxation_time_by_axis_1e18_per_ohm_m_s": {"a": {"300 K": [26, 26, 23, 74], "600 K": [36, 36, 35, 70], "900 K": [49, 49, 49, 70]}, "c": {"300 K": [35, 35, 33, 57], "600 K": [43, 43, 42, 56], "900 K": [52, 52, 51, 57]}}, "undoped_seebeck_coefficient_microvolt_per_K": {"300 K": 50, "600 K": 37, "900 K": 23}, "undoped_seebeck_coefficient_with_scattering_by_density_of_states_microvolt_per_K": {"300 K": -56, "600 K": -49, "900 K": -43}, "undoped_seebeck_coefficient_by_axis_microvolt_per_K": {"a": {"300 K": 57, "600 K": 32, "900 K": 14}, "c": {"300 K": 40, "600 K": 44, "900 K": 40}}, "undoped_conductivity_over_relaxation_time_1e18_per_ohm_m_s": {"300 K": 29, "600 K": 38, "900 K": 50}, "undoped_conductivity_over_relaxation_time_by_axis_1e18_per_ohm_m_s": {"a": {"300 K": 26, "600 K": 36, "900 K": 49}, "c": {"300 K": 35, "600 K": 43, "900 K": 52}}, "undoped_carriers_of_each_sign_per_cm3": {"300 K": 1.7e+20, "600 K": 2.6e+20, "900 K": 4.1e+20}, "fermi_level_above_the_conduction_band_bottom_eV": {"300 K": [0.23, 0.23, 0.25, 0.47], "600 K": [0.26, 0.26, 0.28, 0.46], "900 K": [0.29, 0.29, 0.31, 0.45]}, "conductivity_mass_in_electron_masses": {"300 K": [0.3, 0.3, 0.3, 0.41], "600 K": [0.32, 0.33, 0.33, 0.44], "900 K": [0.38, 0.38, 0.38, 0.48]}, "seebeck_mass_in_electron_masses": {"300 K": [0.57, 0.57, 0.62, 0.82], "600 K": [0.73, 0.74, 0.76, 0.86], "900 K": [0.82, 0.83, 0.84, 0.94]}, "highest_power_factor_over_relaxation_time_1e10_W_per_m_K2_s": {"300 K": 7.5, "600 K": 15, "900 K": 20}, "doping_at_that_power_factor_per_cm3": {"300 K": 5e+20, "600 K": 8e+20, "900 K": 1e+21}, "seebeck_coefficient_at_that_power_factor_microvolt_per_K": {"300 K": -42, "600 K": -50, "900 K": -56}, "overlap_of_these_bands_eV": 0.27}, "structure": {"cell": {"a": 5.531, "c": 7.989}, "sites": [["Pt", "4a", 0, 0, 0.25], ["Pt", "8h", 0.1914, 0.6914, 0], ["Ge", "4b", 0, 0.5, 0.25]], "relaxed_in": "r²SCAN", "starting_structure": "a calculated one from the Materials Project"}, "ground_state": {"method": "r²SCAN", "program": "dft", "energy_above_hull_meV_per_atom": 13, "magnetic_order": "none"}, "notes_on_the_results": {"notes": ["The bands are r²SCAN's, corrected by a fit to HSE06's own levels at 48 k-points. Near the edges the fit misses a point that is left out of it by about 13 meV, on average.", "The bands have an overlap of 0.27 eV, against an overlap of 0.26 eV in r²SCAN with spin–orbit coupling. A narrow gap or an overlap can change much with the method, and these results with it. HSE06 was made self-consistent on a thin k-mesh, which can widen a narrow gap by about 0.05 eV.", "Within 0.3 eV of their bottom, the conduction bands have minima at a point near k = (0.01, 0, 0.34) (2 valleys) and at a point near k = (0.29, 0, 0) (4 valleys, 0.27 eV higher). Here k is in the reciprocal axes of the conventional cell. Valleys with a barrier of under 15 meV between them count as one.", "If the real crystal has a gap, even HSE06 may leave it too narrow or closed, since the structure was relaxed without one, which can move the bonds that set it.", "The undoped crystal's own electrons and holes change the coefficient by 10 μV/K or more up to 10²⁰ per cm³ at 300 K, up to 10²⁰ at 600 K and up to 10²¹ at 900 K, and the second set's often at heavier doping and lower temperature too. Those values, of which some even have their sign reversed, hang on the overlap, and on giving electrons and holes the same relaxation time.", "The undoped values hang on the overlap, and the coefficient above all on the assumption that electrons and holes have the same relaxation time. At 300, 600 and 900 K the two sets disagree even in its sign, so the bands alone don't settle it.", "The highest power factor is sought among the dopings of 10¹⁷ to 10²¹ per cm³ that give the coefficient the carriers' own sign, and leave the Fermi level within 0.5 eV of the overlap. At 900 K it is still rising at one of those limits. At 300, 600 and 900 K its coefficient is under 100 μV/K in size, so the carriers' own conduction of heat would leave a poor thermoelectric.", "The remaining notes are on the crystal's structure and ground state.", "Another structure of this formula, one built by analogy with a form of Pt₃Si, in space group C2/m, lies 11 meV per atom below the crystal.", "Spin–orbit coupling takes the ground state's density of states at the Fermi level from 0.17 to 0.20 per eV per atom."]}, "run_times": {"this_property": ["r²SCAN+SOC single point with band energies, 14 runs (8 atoms, 432 k-points): from 19 s (bands at 6 k-points) to 74 s (bands at 40 k-points) on 16 vCPUs, summing to 9.4 min.", "Gaussian-process model of a hybrid's correction to the bands, 4 runs: 2 to 3 s each on 4 vCPUs (AMD EPYC), summing to 11 s.", "HSE06+SOC single point with band energies, 3 runs (8 atoms, 3×3×3 k-mesh, light settings): from 2.6 min (bands at 12 k-points) to 6.4 min (bands at 18 k-points) on 16 vCPUs (AMD EPYC), summing to 12 min.", "BoltzTraP2, band interpolation and Boltzmann transport (8 atoms, 8 bands, 718 irreducible k-points): 28 s on 4 vCPUs (AMD EPYC).", "BoltzTraP2, band interpolation and search for valleys (8 atoms, 8 bands, 718 irreducible k-points): 23 s on 4 vCPUs (AMD EPYC).", "Together these used 5.9 vCPU-hours."]}}